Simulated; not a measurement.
{"formula": "Pd9In2Bi", "space_group": "P4/mmm", "property": "optical response and colour of a metal", "method": {"name": "r²SCAN", "program": "dft", "known_error": "In our tests on 21 metals, its reflectance near 633 nm missed the measured one by 4 percentage points in the median, but by 19 to 28 in copper, TiN and AuAl₂, and in an earlier test by 38 in VN."}, "notes": ["The spectrum is that of independent particles, without local fields or spin–orbit coupling. The free electrons' damping isn't calculated, but taken as 0.1 eV. The transitions between bands are smeared by 0.1 eV, and their lifetimes, which would smooth peaks and dips, are left out.", "A reflectance is a flat surface's at normal incidence, and the colour is that of its mirror reflection in daylight. They and ε are means over polarisations. The film is free-standing and has that mean ε, and the sunlight is AM1.5G. The sphere is far smaller than the wavelength, and a value for a range is a mean over photon energy.", "The lowest plasmon is taken as the first energy at which ε₁ rises through zero with an ε₂ under 2, or under 5 if that zero is sharp."], "structure": {"cell": {"a": 4.022, "c": 12.141}, "sites": [["Pd", "1a", 0, 0, 0], ["Pd", "2e", 0, 0.5, 0.5], ["Pd", "2g", 0, 0, 0.334], ["Pd", "4i", 0, 0.5, 0.1718], ["In", "2h", 0.5, 0.5, 0.3384], ["Bi", "1c", 0.5, 0.5, 0]], "relaxed_in": "r²SCAN", "starting_structure": "a calculated one from the Alexandria database"}, "values": {"unscreened_plasma_energy_of_free_electrons_eV": 3.52, "least_unscreened_plasma_energy_over_polarisations_eV": 3.26, "polarisation_of_plasmon_and_onset": "across c", "lowest_plasmon_eV": null, "interband_onset_eV": null, "reflectance_percent": {"450 nm": 63, "550 nm": 65, "633 nm": 66, "650 nm": 66}, "permittivity_at_633_nm": {"ε1": -9.6, "ε2": 30}, "interband_ε2": {"0.5 eV": 41, "0.75 eV": 36, "1 eV": 36, "1.25 eV": 48, "1.5 eV": 44, "2 eV": 29, "3 eV": 12, "5 eV": 5.3}, "plasmonic_quality_−ε1/ε2_at_633_nm": 0.31, "colour_CIELAB": {"L*": 84, "a*": 0, "b*": 2, "C*": 2}, "sunlight_absorbed_by_an_opaque_piece_percent": 36, "daylight_through_a_10_nm_film_percent": 17, "width_of_hyperbolic_range_eV": 0.0, "absorption_of_a_small_sphere_in_water_um2_per_um3": {"400 to 700 nm": 14, "700 to 1350 nm": 3.1}, "mean_interband_ε2_from_800_to_2500_nm": 41}, "ground_state": {"method": "r²SCAN", "program": "dft", "energy_above_hull_meV_per_atom": 13, "magnetic_order": "none"}, "notes_on_the_results": {"notes": ["The free electrons' plasma energy is 3.52 eV (3.6 across c and 3.3 along c). The plasmon is given for light polarised across c, where the crystal conducts best. That polarisation's ε₁ first rises through zero at 0.57 eV, but with an ε₂ of 47 that is too damped to count as a plasmon. That polarisation has no plasmon up to 24 eV.", "Up to 8 eV, the mean ε₂ of the transitions between bands has a local peak of 49 at 1.3 eV. For light polarised across c, the ε₂ of the transitions between bands is already over 1 at 0.3 eV, the lowest energy that is looked at, so no onset is given.", "The absorption of a small sphere of it in water has no strong, clear peak between 0.5 and 5 eV, but rises to 88 μm² per μm³ by 5 eV. The sphere's plasmon needs ε₁ near −3.5 and a small ε₂.", "From 1.50 eV to 1.69 eV, ε₁ is negative for one polarisation and positive for another. But to count as hyperbolic it has to be larger in size than ε₂ in both, and no such range is 0.05 eV wide. Within that stretch it comes nearest at 1.62 eV, where ε is −5.6 + 42i across c and 5.6 + 44i along c."]}, "run_times": {"this_property": ["r²SCAN single point with independent-particle optics (12 atoms, 324 k-points, 162-point k-mesh for the optics, 207 bands, k·p interpolation between the k-points): 3.6 min on 4 vCPUs (AMD EPYC)."]}}